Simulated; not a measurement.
{"formula": "LaMg2NbN4", "space_group": "Pmn2_1", "property": "surface energy and band edges", "of": {"face": "(1 1 0)", "termination": "La, with N at 0.20 Å beneath it as cut"}, "method": {"name": "r²SCAN on a slab, with HSE06 for the band edges that are marked so", "program": "dft", "known_error": "In our tests on ten faces, ionisation energies were on average 0.4 eV off in HSE06 and 0.8 in r²SCAN, and up to 1.1 and 1.7 too low (MgO), and seven faces' affinities 0.3 and 0.4 eV off on average, and up to 0.9 and 1.2; the surface energy is untested."}, "notes": ["The band edges are the crystal's own, and leave out the face's states in the gap.", "The cut breaks 7.7 Mg–N (2.08 to 2.20 Å) and 3.9 La–N (2.38 Å) bonds per nm², for the two new faces together.", "The slab is bare and stoichiometric. A learned potential (PET-OMat) chose its cut and starting positions, from which r²SCAN relaxed it, with its middle held. A reconstruction may have been missed.", "The remaining notes are on the crystal's structure and ground state.", "The gap in r²SCAN is typically 20 to 30% too narrow, by our tests."], "caution": "Some of these results are doubtful; see the notes after them.", "values": {"surface_energy_J_per_m2": 1.1, "ionisation_energy_eV": 3.29, "electron_affinity_eV": 0.46, "ionisation_energy_hse06_eV": 3.71, "electron_affinity_hse06_eV": 0.2, "gap_at_face_eV": 2.28, "empty_surface_states_below_conduction_bottom_eV": 0.56, "tensile_surface_stress_averaged_over_directions_N_per_m": 1.0, "outer_atoms_move_out_from_slab_middle_A": {"La": 0.13}}, "structure": {"cell": {"a": 7.4, "b": 5.938, "c": 5.465}, "sites": [["La", "2a", 0, 0.1776, 0], ["Mg", "4b", 0.2493, 0.3316, 0.4846], ["Nb", "2a", 0, 0.8056, 0.4797], ["N", "2a", 0, 0.1352, 0.5322], ["N", "2a", 0, 0.786, 0.1245], ["N", "4b", 0.2162, 0.6608, 0.6055]], "relaxed_in": "r²SCAN", "starting_structure": "a calculated one from the Alexandria database", "slab": {"atoms": 80, "thickness_A": 23.2, "surface_cell": {"a": 5.46, "b": 9.49, "gamma": 90.0}}}, "ground_state": {"method": "r²SCAN", "program": "dft", "energy_above_hull_meV_per_atom": 10, "magnetic_order": "none"}, "notes_on_the_results": {"notes": ["The lowest of the face's empty states lies only 1.01 eV under the vacuum level, and so may reach well outside the face."]}, "run_times": {"this_property": ["The learned potential PET-OMat, first guess at the structure, which DFT may not use (16 atoms): 15 s on 4 vCPUs (AMD EPYC).", "The learned potential PET-OMat, screening and relaxations of candidate slabs, 4 runs (at most 128 atoms): from 65 s (1 face) to 7.2 min (13 faces) on 16 vCPUs, summing to 13 min.", "r²SCAN relaxation in a fixed cell, 6 runs (cell with vacuum): from 18 s (32 atoms, 9 k-points, 5 steps) to 2.5 min (144 atoms, 5 k-points, 6 steps) on 16 vCPUs (AMD EPYC), summing to 5.3 min.", "r²SCAN single point, 7 runs: from 14 s (16 atoms, 60 k-points) to 42 s (16 atoms, 240 k-points) on 4 vCPUs (AMD EPYC), summing to 2.8 min.", "r²SCAN single point, 13 runs: from 14 s (48 atoms, 6 k-points, cell with vacuum) to 4.8 min (96 atoms, 40 k-points, cell with vacuum) on 16 vCPUs (AMD EPYC), summing to 17 min.", "r²SCAN single point with band energies, 3 runs (12 k-points, cell with vacuum): from 53 s (48 atoms, bands at 22 k-points) to 6.5 min (144 atoms, bands at 13 k-points) on 16 vCPUs (AMD EPYC), summing to 9.3 min.", "r²SCAN single point with band energies, 2 runs (16 atoms, bands at 1 k-point): 12 s (36 k-points) and 15 s (54 k-points) on 4 vCPUs (AMD EPYC).", "HSE06 single point with band energies (16 atoms, 54 k-points, bands at 2 k-points): 25 s on 16 vCPUs (AMD EPYC).", "HSE06 single point, 3 runs (cell with vacuum): from 44 s (32 atoms, 6 k-points) to 5.3 min (96 atoms, 3 k-points) on 16 vCPUs (AMD EPYC), summing to 7.3 min.", "Together these used 14 vCPU-hours.", "These runs were for 5 cuts of its faces together."]}}